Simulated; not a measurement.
{"formula": "Sr3Ag8", "space_group": "Immm", "property": "relaxed structure and formation energy", "method": {"name": "r²SCAN", "program": "dft", "known_error": "On alloys and other crystals with few anions or none in our tests, it missed measured formation enthalpies by 0.05 eV per atom and volumes by 1.5% on average. Its competing phases and elements may have used any of our builds. Put on one zero, their energies agreed within 0.13 meV per atom in nine of ten, but about one magnetic run in fifty ended in another state."}, "notes": ["A learned potential took the relaxation's first steps, and DFT finished it. No distortion of lower symmetry was looked for, except any that an order of spins or orbitals brings, so the crystal may be unstable against one.", "The hull is built from a list of measured and predicted phases of these elements, in the same method. Most of those were relaxed by a learned potential and then loosely by DFT, which in a few left the potential's cell as it was.", "In our tests the cohesive energies of 22 transition metals missed by 0.4 eV per atom on average, and a compound carries its elements' errors in proportion.", "The states at the Fermi level are averaged over about 0.1 eV.", "A label such as Sr1 counts that element's sites, in the structure's order.", "The formation energy is relative to fcc Sr (ferromagnetic in r²SCAN, unlike the real metal; the moments lower that metal by about 8 meV per Sr atom) and fcc Ag."], "structure": {"cell": {"a": 4.125, "b": 4.636, "c": 28.898}, "sites": [["Sr", "2a", 0, 0, 0], ["Sr", "4j", 0.5, 0, 0.3541], ["Ag", "4i", 0, 0, 0.255], ["Ag", "4i", 0, 0, 0.4524], ["Ag", "4j", 0.5, 0, 0.0968], ["Ag", "4j", 0.5, 0, 0.1909]], "relaxed_in": "r²SCAN", "before_relaxation": {"source": "a calculated one from the Alexandria database", "space_group": "Immm", "cell": {"a": 4.205, "b": 4.577, "c": 29.741}, "sites": [["Sr", "2a", 0, 0, 0], ["Sr", "4j", 0.5, 0, 0.3532], ["Ag", "4i", 0, 0, 0.2534], ["Ag", "4i", 0, 0, 0.4532], ["Ag", "4j", 0.5, 0, 0.0978], ["Ag", "4j", 0.5, 0, 0.1902]]}}, "values": {"formation_energy_eV_per_atom": -0.204, "energy_above_hull_meV_per_atom": 45, "cohesive_energy_eV_per_atom": 2.78, "band_gap_eV": 0.0, "states_at_fermi_level_per_eV_per_atom": 0.36, "unenhanced_sommerfeld_coefficient_mJ_per_K2_per_mol_of_atoms": 0.84, "density_g_per_cm3": 6.77, "volume_Å3_per_atom": 25.12, "magnetic_order": "none", "dimensions_of_bonding": 3, "is_polar": false, "nearest_neighbours_Å": {"Ag–Ag": 2.72, "Sr–Ag": 3.36}, "neighbours": {"Sr1": "12 Ag (8 at 3.39 and 4 at 3.48 Å)", "Sr2": "12 Ag at 3.36 to 3.53 Å", "Ag1": "8 Ag (2 at 2.77, 2 at 2.80 and 4 at 3.12 Å) and 2 Sr at 3.53 Å", "Ag2": "3 Ag (2 at 2.72 and 1 at 2.75 Å) and 6 Sr (4 at 3.39 and 2 at 3.51 Å)", "Ag3": "3 Ag at 2.72 Å and 6 Sr (4 at 3.41 and 2 at 3.48 Å)", "Ag4": "5 Ag (1 at 2.72, 2 at 2.77 and 2 at 2.80 Å) and 4 Sr at 3.36 Å"}, "lowest_mixture_of_other_formulas": [{"formula": "SrAg2", "space_group": "Imma", "share_of_atoms": 0.636, "formation_energy_eV_per_atom": -0.287, "structure_is_from": "the Materials Project"}, {"formula": "SrAg5", "space_group": "P6/mmm", "share_of_atoms": 0.364, "formation_energy_eV_per_atom": -0.181, "structure_is_from": "the Materials Project"}], "energy_above_that_mixture_meV_per_atom": 45}, "notes_on_the_results": {"notes": ["Another structure of this formula, one built by analogy with a form of Ca₃Ag₈, in space group Im-3m, lies 3 meV per atom above the crystal, which counts as a tie, and its volume is about 4% smaller.", "No lower state came from starting with parallel spins."]}, "run_times": {"relaxation_and_ground_state": ["The learned potential PET-MAD, first guess at the structure, which DFT may not use (11 atoms): 12 s on 4 vCPUs (Intel Xeon).", "r²SCAN single point, 4 runs (11 atoms): from 13 s (120 k-points, light settings) to 23 s (120 k-points, spin-polarised, light settings) on 4 vCPUs (AMD EPYC), summing to 75 s.", "r²SCAN single point (11 atoms, 432 k-points): 11 s on 16 vCPUs (AMD EPYC).", "r²SCAN relaxation (11 atoms, 144 k-points, 5 steps): 10 s on 16 vCPUs (AMD EPYC).", "r²SCAN single point with band energies (11 atoms, 192 k-points, bands at 171 k-points): 38 s on 16 vCPUs (Intel Xeon).", "Together these used 22 vCPU-minutes."]}}